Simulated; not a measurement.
{"formula": "Fr2PbF8", "space_group": "C2/m", "property": "refractive index and optical absorption", "method": {"name": "r²SCAN by independent particles, moved to HSE06's gap, without excitons, local fields, phonons or spin–orbit coupling", "program": "dft", "known_error": "In our tests on 54 crystals with direct gaps over 1.2 eV, it missed the refractive index measured below the gap by 3% on average, while Abbe numbers were about a quarter too high, and absorption near the edge was often only half the measured."}, "notes": ["If p, d or f levels of Pb form a band edge, spin–orbit coupling mixes them, which can brighten a weak or forbidden transition, though not one that parity forbids, and can shrink the spread between polarisations.", "The onsets share the error of HSE06's gap. In our tests on ten halides of Tl or Pb, HSE06 without spin–orbit coupling missed the measured gap by 0.3 eV on average, either way.", "Coordinates of k are in the reciprocal axes of the conventional cell.", "The remaining notes are on the crystal's structure and ground state.", "Nearly all the compounds of Fr from which the hull is built are copies of like elements' compounds, so a missing competing phase is likelier than usual.", "The gap of a halide in r²SCAN is typically 25 to 35% too narrow, by our tests.", "With spin–orbit coupling a gap in r²SCAN is usually too narrow, so it needn't be nearer the real one than the gap without."], "caution": "Some of these results are doubtful; see the notes after them.", "structure": {"cell": {"a": 13.338, "b": 7.744, "c": 7.398, "beta": 120.94}, "sites": [["Fr", "4i", 0.2137, 0, 0.7753], ["Pb", "2a", 0, 0, 0], ["F", "4i", 0.0444, 0, 0.3138], ["F", "4i", 0.4909, 0, 0.8983], ["F", "8j", 0.1275, 0.1837, 0.0587]], "relaxed_in": "r²SCAN", "starting_structure": "a guess, made by putting other elements into another crystal's structure, with its cell estimated from like compounds, by learned potentials and a fit to DFT's volumes"}, "values": {"refractive_index_at_long_wavelengths": 1.37, "electronic_permittivity": 1.88, "refractive_index_at_589_nm": 1.38, "refractive_index_at_589_nm_by_polarisation": {"along b": 1.36, "perpendicular to the bc plane": 1.37, "along c": 1.4}, "birefringence_at_long_wavelengths": 0.034, "birefringence_at_589_nm": 0.035, "abbe_number": 64, "onset_of_direct_absorption_at_1_per_μm_eV": 6.84, "onset_above_band_gap_eV": 1.8, "onset_of_direct_absorption_at_10_per_μm_eV": 7.1, "direct_absorption_at_589_nm_per_μm": 0, "efficiency_of_an_ideal_solar_cell_0.5_μm_thick_by_direct_absorption_percent": 0.0}, "ground_state": {"method": "r²SCAN", "program": "dft", "energy_above_hull_meV_per_atom": 61, "magnetic_order": "none"}, "notes_on_the_results": {"notes": ["Every transition is moved up by 2.00 eV, which makes the least direct gap 5.07 eV, as in HSE06. The band gap in HSE06 is 5.05 eV, and without phonons nothing is absorbed between the two.", "The transition across r²SCAN's least direct gap, at the zone-boundary point k = (0.5, 0.5, −0.5), is forbidden or nearly so: its Kane energy 2|p|²/m is under 0.01 eV. No transition at that point up to 3.0 eV higher has a mean Kane energy of 1 eV.", "Direct absorption that is under 1 per μm, but can still matter in a thick piece, begins at the least direct gap of 5.07 eV.", "Some polarisation reaches 1 per μm at 5.90 eV, but from 5.93 to 6.80 eV none does, and only at 6.90 eV do they all. The first polarisation lies along b and the last at 25° from c, 90° apart. In between, the strongest absorption falls back to 0.00 per μm, at 6.10 eV.", "Up to 12 eV, the mean ε₂, smoothed by 0.1 eV, has peaks of 1.8 at 7.4 eV, 2.6 at 8.8 eV and 0.42 at 10.3 eV.", "Spin–orbit coupling, which is left out, narrows the least direct gap by 0.26 eV, and may move the onsets by as much.", "A weaker band lies below the main absorption, and the onset at 1 per μm may be either's."]}, "run_times": {"this_property": ["HSE06 single point with band energies (11 atoms, 16 k-points, bands at 3 k-points): 13 s on 16 vCPUs (Intel Xeon).", "r²SCAN single point with independent-particle optics, 2 runs (11 atoms, 48 k-points): 37 s (1 k-point for the optics, 25 empty bands) and 10 min (58 empty bands, k·p interpolation between the k-points) on 4 vCPUs (Intel Xeon).", "Together these used 46 vCPU-minutes."]}}